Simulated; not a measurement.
{"formula": "Li6Ni5O10", "space_group": "P-1", "property": "magnetic ground state among collinear orders", "method": {"name": "r²SCAN+U (U = 2.4 eV on Ni)", "program": "dft", "known_error": "On oxides and halides with a U in our tests, it told rightly whether a magnet has a net moment or is an antiferromagnet in 158 of 184, missed measured ordered moments by 0.3 μB on average, and gave an order to 10 of 11 that really have none. Its competing phases and elements may have used any of our builds. Put on one zero, their energies agreed within 0.13 meV per atom in nine of ten, but about one magnetic run in fifty ended in another state."}, "notes": ["The moments are spins alone, and a site's is that within a sphere whose radius is about 0.4 of its atom's shortest bond.", "A label such as Ni1 counts that element's sites, in the structure's order.", "The polarisation is averaged over about 0.1 eV."], "caution": "Some of these results are doubtful; see the notes after them.", "values": {"magnetic_order": "ferromagnetic", "kind_of_order_is_decided_in_this_method": false, "net_moment_μB_per_formula_unit": 6.0, "magnetisation_T": 0.38, "site_moments_μB": {"Ni1": 0.97, "Ni2": 1.47, "Ni3": 0.98, "O2": 0.04, "O4": -0.04}, "spin_polarisation_at_fermi_level_percent": 100, "whole_band_gap_of_the_insulating_spin_eV": 2.98, "list_of_orders": [{"order": "parallel spins", "energy_meV_per_magnetic_atom": 0}, {"order": "spins opposed in none of the Ni3–Ni3 pairs at 2.84 Å, all of the Ni1–Ni2 pairs at 2.86 Å, none of the Ni2–Ni2 pairs at 2.92 Å and none of the Ni2–Ni3 pairs at 4.97 Å", "energy_meV_per_magnetic_atom": 3.5}, {"order": "spins opposed in none of the Ni3–Ni3 pairs at 2.84 Å, none of the Ni1–Ni2 pairs at 2.86 Å, none of the Ni2–Ni2 pairs at 2.92 Å and all of the Ni2–Ni3 pairs at 4.97 Å", "energy_meV_per_magnetic_atom": 3.5}, {"order": "spins opposed in all of the Ni3–Ni3 pairs at 2.84 Å, all of the Ni1–Ni2 pairs at 2.86 Å, all of the Ni2–Ni2 pairs at 2.92 Å and none of the Ni2–Ni3 pairs at 4.97 Å", "energy_meV_per_magnetic_atom": 4.6}]}, "structure": {"cell": {"a": 5.227, "b": 5.552, "c": 7.621, "alpha": 70.87, "beta": 70.13, "gamma": 66.62}, "sites": [["Li", "2i", 0.2221, 0.4244, 0.9061], ["Li", "2i", 0.2287, 0.5682, 0.2383], ["Li", "2i", 0.3328, 0.3996, 0.544], ["Ni", "1a", 0, 0, 0], ["Ni", "2i", 0.1952, 0.9893, 0.6034], ["Ni", "2i", 0.401, 0.0046, 0.1976], ["O", "2i", 0.0094, 0.7874, 0.8478], ["O", "2i", 0.161, 0.2197, 0.7749], ["O", "2i", 0.2471, 0.7722, 0.4198], ["O", "2i", 0.383, 0.2052, 0.3635], ["O", "2i", 0.426, 0.7929, 0.0355]], "relaxed_in": "r²SCAN+U (U = 2.4 eV on Ni)", "starting_structure": "a calculated one from the Materials Project"}, "ground_state": {"method": "r²SCAN+U", "program": "dft", "energy_above_hull_meV_per_atom": 70}, "notes_on_the_results": {"notes": ["By their coarse meshes of k-points, the list's energies can be several meV off.", "The magnetic order is undecided, since the lowest states are too close to rank with confidence. One of them has opposed spins and no net moment, and the values are for another.", "This is the lowest state found from 39 collinear starts. The list's distances and energies, per Ni, are from rougher runs with fewer k-points, on the structure relaxed from parallel spins. With the two compared states relaxed and with the full k-points, the best other state (spins opposed in none of the Ni3–Ni3 pairs at 2.84 Å, none of Ni1–Ni2 at 2.86 Å, all of Ni2–Ni2 at 2.92 Å and all of Ni2–Ni3 at 4.97 Å) lies 0.2 meV per Ni higher. The list leaves out further states, from +4.4 up.", "The electrons with a U may settle in several states, and this is the lowest that a search found in this cell.", "The ground state's Fermi level lies about 0.2 eV below a gap of about 0.3 eV, with 1 hole between them for every 21 atoms. It is a half-metal, with its gap in the minority spin.", "The crystal comes out as a metal with its U, which suits insulators: a U favours moments, and an order of charges or orbitals that would open a gap can be missed."]}}